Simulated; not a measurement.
{"formula": "Sr2Pt4AuSb3", "space_group": "P-4m2", "property": "orbital make-up of the electronic states", "method": {"name": "r²SCAN, with Löwdin's projections of the states", "program": "our DFT code", "known_error": "In our tests on 61 crystals, our DFT code and VASP agreed within 0.05 eV on a centre and 1 point on a share nine times in ten, but another choice of orbitals often changes a share by 10 to 60% of itself, and typically moves a centre by 0.1 eV, or by 0.3 for an early metal's d and 0.7 for a metal's p."}, "notes": ["Our DFT code projects the states on free atoms' orbitals, made orthogonal by Löwdin's method, and our own script averages over energy, so counts and shares are approximate.", "A shell's centre is the mean energy of the middle 80% of its filled states, over all its element's atoms, and its marks are the means around their 10% and 90% points. Its count includes its share of the bonds, so a formally empty shell has one too.", "Energies are from the Fermi level, and states are counted down to −12 eV, or −17 for Sb 5s and Sb 5p. A shell may have gaps between its marks, so its centre is a mean and needn't be a level. Weight in a distant band can pull a mark far out, and the centre too.", "Densities of states are of both spins, and are converged to about 5%, except beside narrow peaks and in dips. Those at the Fermi level are averaged over about 0.1 eV, so beside a steep edge they take in its tail.", "The rest of the states lies in shells that aren't named, such as most elements' outer s, or in no orbital, as between the atoms. Most metals' empty p shells aren't projected on, so their neighbours' counts and shares take in part of that weight.", "The empty d shell of Sr is projected on for the shares, and not for the counts.", "The d shell of Sr is wide enough to take in part of the neighbours' states, so its weight at the Fermi level can be too high.", "These states are calculated without spin–orbit coupling, which would split Au 5d, Pt 5d and Sb 5p."], "values": {"filled_shells": {"Pt 5d": {"electrons_per_atom": 9.2, "centre_eV": -3.38, "lower_mark_eV": -5.3, "upper_mark_eV": -1.5}, "Au 5d": {"electrons_per_atom": 9.8, "centre_eV": -4.29, "lower_mark_eV": -5.6, "upper_mark_eV": -1.9}, "Sb 5s": {"electrons_per_atom": 1.7, "centre_eV": -10.15, "lower_mark_eV": -11.2, "upper_mark_eV": -3.7}, "Sb 5p": {"electrons_per_atom": 3.7, "centre_eV": -3.92, "lower_mark_eV": -6.2, "upper_mark_eV": -0.6}}, "states_at_the_fermi_level_per_eV_per_atom": 0.38, "mean_states_per_eV_per_atom_in_ranges_from_the_fermi_level": {"−1.5 to 0 eV": 0.55, "−0.3 to 0 eV": 0.41, "0 to 0.3 eV": 0.38, "0 to 1.5 eV": 0.35}, "shares_at_the_fermi_level_percent": {"Pt 5d": 33, "Sb 5p": 32, "Sr 4d": 16, "Sb 5s": 3, "Au 5d": 2, "the rest": 14}, "states_at_the_fermi_level_per_eV_per_atom_of_its_element": {"Sr 4d": 0.3, "Pt 5d": 0.31, "Au 5d": 0.095, "Sb 5s": 0.041, "Sb 5p": 0.4}}, "structure": {"cell": {"a": 4.68, "c": 10.419}, "sites": [["Sr", "2g", 0, 0.5, 0.2539], ["Pt", "1a", 0, 0, 0], ["Pt", "1b", 0.5, 0.5, 0], ["Pt", "2g", 0, 0.5, 0.6269], ["Au", "1c", 0.5, 0.5, 0.5], ["Sb", "1d", 0, 0, 0.5], ["Sb", "2g", 0, 0.5, 0.8743]], "relaxed_in": "r²SCAN", "starting_structure": "a calculated one from the Alexandria database"}, "ground_state": {"method": "r²SCAN", "program": "our DFT code", "energy_above_hull_meV_per_atom": 1, "magnetic_order": "none"}, "notes_on_the_results": {"notes": ["Within 1.5 eV of the Fermi level the density of states, per eV and atom and averaged over about 0.1 eV, is highest (0.74) at −1.15 eV. Within 1.5 eV of the Fermi level it is lowest (0.29) at +0.90 eV."]}, "run_times": {"this_property": ["Our DFT code, r²SCAN single point with density of states, 2 runs (10 atoms, 256 k-points, 1,372-point k-mesh for the density of states): 38 to 44 s each on 16 vCPUs (AMD EPYC).", "Of these, the runs added for the analysis of the shells (methods run: r²SCAN) used 12 vCPU-minutes.", "Of these, the runs added for the analysis of the Fermi level (methods run: r²SCAN) used 10 vCPU-minutes.", "A calculation may also rest on runs that weren't added for it."]}}